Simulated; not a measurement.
{"formula": "YMnO3", "space_group": "P6_3/mmc", "property": "magnetic ordering temperature, exchange couplings and magnons", "method": {"name": "r²SCAN+U (U = 1.7 eV on Mn) fit to collinear orders' energies, with a classical Monte Carlo", "program": "The DFT code and UppASD 6.0.2", "known_error": "On oxides and fluorides with a U it was mostly too low, and came within a quarter of the measured ordering temperature for 7 of 9 in our first test but only 1 of 11 in a second, where it gave 0.1 to 2 times the measured one, and it was far too high for a ferromagnetic iodide."}, "notes": ["These values belong to the calculated collinear order, which may well not be the real one, and another order would have others.", "The couplings are from the energies of collinear orders, with the relaxed crystal held. 10 runs were made, in cells of up to 20 atoms. The k-meshes have 32 to 98 points. The order's distortion, which is averaged out of the structure, is left out of these runs too. It lowers the calculated order, so the model can understate that order's stability and its ordering temperature.", "The Curie–Weiss temperature is much rougher than an ordering temperature, and can have the wrong sign where couplings compete.", "A coupling's neighbours are the number of such pairs that an atom of its first site has, on average.", "With the same couplings, quantum spins S would have mean-field and Curie–Weiss temperatures (S + 1)/S times as large as these classical ones.", "With a U the couplings and magnons may still be too strong. Classical spins order too low, which can hide that in the temperature.", "The remaining notes are on the crystal's structure and ground state.", "A real form can lie above another if it is made at high pressure or temperature. DFT can also misrank two forms, as r²SCAN puts rutile above anatase, and hcp Co above bcc.", "In our tests on oxides, the gap in r²SCAN with a U missed measured ones by 0.5 eV on average, and was about as often too wide as too narrow.", "r²SCAN+U can choose the wrong magnetic order, or give one to a crystal that really has none."], "caution": "Some of these results are doubtful; see the notes after them.", "values": {"neel_temperature_K": null, "mean_field_temperature_K": null, "curie_weiss_temperature_K": -23, "model_keeps_the_order": null, "magnon_bandwidth_meV": null, "mean_spins_with_what_they_induce_μB": {"Mn": 4.0}, "chief_couplings": [{"pair": "Mn–Mn", "distance_Å": 3.58, "neighbours": 6, "spins": "67% opposed", "J_meV": -1.03}, {"pair": "Mn–Mn", "distance_Å": 5.99, "neighbours": 6, "spins": "33% opposed", "J_meV": 0.14}, {"pair": "Mn–Mn", "distance_Å": 6.98, "neighbours": 6, "spins": "opposed", "J_meV": -0.1}]}, "measured": ["Measured on YMnO3 (hexagonal, P63cm): Curie-Weiss temperature -602 K (single crystal, after strong-gravity treatment at 400 C, SQUID magnetometry)."], "structure": {"cell": {"a": 3.582, "c": 11.252}, "sites": [["Y", "2a", 0, 0, 0], ["Mn", "2c", "1/3", "2/3", 0.25], ["O", "2b", 0, 0, 0.25], ["O", "4f", "1/3", "2/3", 0.0846]], "relaxed_in": "r²SCAN+U (U = 1.7 eV on Mn)", "starting_structure": "a calculated one from the Materials Project"}, "ground_state": {"method": "r²SCAN+U", "program": "dft", "energy_above_hull_meV_per_atom": 22, "magnetic_order": "antiferromagnetic"}, "notes_on_the_results": {"notes": ["They are fitted to E = −Σ J e·e over pairs of unit vectors, so a positive J favours parallel spins. There are 3 couplings, out to 7.0 Å, which take in those of longer bonds. The fit has no separate term for one bond within that reach. The fit misses the energies by 0.16 meV per spin, where those energies span 4.6 meV per spin. So large a misfit could hide weak couplings that matter, so the results are rough.", "All of one atom's couplings add up to: Mn +2.96 meV. In such a sum each counts as positive where it favours this order. In the model, parallel spins lie 4.5 meV per spin above this order, with the structure held.", "Cooled in UppASD, the model ends in a spiral or canted state, 0.14 meV per spin below this order. That gain is 8.5% of the cooled state's energy. In that state the Mn–Mn pairs at 3.58 Å that are parallel in this order have a mean cosine of 0.00, and the Mn–Mn pairs at 3.58 Å that are opposed in this order have a mean cosine of −0.71. The gain is under twice what the fit misses its own energies by, so it doesn't show which state is really lower.", "In a classical Monte Carlo (UppASD) the cooled state orders at 4.4 K, against 12 K in mean field. Since that state isn't the collinear order that was calculated, neither of its temperatures is given as a value.", "The remaining notes are on the crystal's structure and ground state.", "The crystal lies 22 meV per atom above another structure of this formula, a measured one (COD 2011820) in space group P6_3cm.", "In its magnetic order, a distortion strains the crystal by up to 0.3%, which is averaged out in the structure that is given."]}, "run_times": {"this_property": ["r²SCAN+U single point, 10 runs (spin-polarised): from 7 s (10 atoms, 98 k-points) to 33 s (20 atoms, 32 k-points) on 4 vCPUs (AMD EPYC), summing to 2.5 min.", "UppASD, classical Heisenberg Monte Carlo temperature scan with the model's ground state (4 spins and 36 couplings per cell, supercells of some thousands of spins): 25 s on 16 vCPUs (AMD EPYC).", "Together these used 17 vCPU-minutes."]}}